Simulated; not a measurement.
{"material": "amorphous SiO₂/largely crystalline HfO₂ with an oxide layer of 75% Ce and 25% Sr", "family": "dipole layers between amorphous silica and largely crystalline hafnia", "design": {"dopant": "Sr", "codopant": "Ce", "share": 75}, "added_cations_1e14_per_cm2": {"Ce": 5.44, "Sr": 1.81}, "method": "Learned potentials made this structure. NEP89 quenched the two films, and PET-MAD relaxed them, and then, with every mass set to 25 u, melted the middle of the stack at 5000 K, held it at 3200 K for 4.5 ps, cooled it to 1400 K in 9 ps and then to 100 K, and relaxed it. r²SCAN at 500 eV (PAW, Γ point, dipole correction) then relaxed it for up to 12 steps, towards 0.12 eV/Å. Atoms tagged 0 stayed where the potentials put them, and those tagged 2 moved as one body. The undoped stacks' and crystalline oxides' values were calculated beforehand in the DFT code, with the same PAW files. A threshold shift is the vacuum step of a blank, which is the same stack with a layer of HfO₂, less this stack's.", "check_against_measurements": "This method missed its check: for six elements, differences between mean shifts were 0.32 V off, where 0.25 was allowed and predicting no change gives 0.44. That supports a large change's direction, and not its size. The other quantities are unchecked. No measured shift was compared for Ce. Measured with Sr alone, in other stacks: the most negative of five caps of unknown dose (Kirsch et al., Applied Physics Letters, 2008), whose shifts were 0.25 to 0.6 V in size (Sivasubramani et al., VLSI Symposium 2007).", "limits": "There is no silicon channel, gate metal or fixed charge, and the layer was put at the interface by hand. The potentials have no explicit long-range electrostatics. PET-MAD's energies favour large dipoles more than r²SCAN's do, so it probably exaggerates differences between layers. The slab's free faces can set its gap. The melt's height is fixed by an assumed volume for each oxide, which the added thickness mostly repeats.", "note": "This is one small glass. Its step scatters from glass to glass by 0.6 to 1.2 V, depending on the layer, so only the mean of many is a prediction. A state's shares are as the DFT code divides it among the atoms, and another division would give other shares.", "zero_of_the_shifts": "The blank only adds HfO₂ to HfO₂, which should shift nothing, yet its vacuum step lies 0.26 ± 0.05 V from that of the stack with no layer, for an unknown cause. So the zero of these shifts is unsure by about that much, and those from the blank were mostly more negative than the measured ones.", "threshold_shift_of_all_cells_V": {"mean": -0.599, "standard_error": 0.063, "cells": 122, "mean_from_the_stack_with_no_layer": -0.347}, "r2SCAN": {"vacuum_step_hafnia_less_silica_eV": -2.092, "slab_gap_eV": 1.155, "highest_filled_state_shares": {"Si": 0.05, "O": 0.95, "Hf": 0.0, "Ce": 0.0, "Sr": 0.0}, "lowest_empty_state_shares": {"Si": 0.0, "O": 0.04, "Hf": 0.0, "Ce": 0.96, "Sr": 0.0}, "threshold_shift_V": 0.719, "largest_force_left_eV_per_angstrom": 0.11, "dopants": {"Ce": {"effective_coordination_number": 4.94, "oxygen_bond_angstrom": 2.217, "share_of_its_oxygens_on_Si": 0.46, "share_of_its_oxygens_on_Hf": 0.5}, "Sr": {"effective_coordination_number": 5.53, "oxygen_bond_angstrom": 2.645, "share_of_its_oxygens_on_Si": 0.62, "share_of_its_oxygens_on_Hf": 0.46}}, "Si_O_Si_bridges": 42, "oxygens_on_one_Si": 13, "O_O_bonds": 0}, "structure_from_the_learned_potentials": {"cell_angstrom": [10.5, 10.5, 29.0], "elements": "Si Si Si O Si O Si O O O O Si Si Si Si O O Si O Si Si O O Si O Si O O Si O O Si O Si O Si Si O Si Si Si O O O O O O O O Si O O O O Si O O O O O O O O O O O O O O O O O O Hf Hf O O O O O O O O O Hf O O O O O O O O Hf O O O Hf O Hf O O Hf O Hf Hf Hf O O O Hf O O Hf Hf O O Hf O O Hf Hf O O O Hf Hf O O Hf Hf O Hf O O O O Hf Hf O O Hf O O O Ce Ce O O Sr O Ce O O O O Ce O O Ce Ce O O Sr O O", "tags": "1011110001110111010111011010011010000100011100000101010010010000010101112111121121112221222121112212112211222222221122221121211112112121121212211111111111111111111111", "positions_angstrom": [[1.073, 0.292, 13.521], [4.583, 10.281, 6.062], [4.375, 6.5, 10.516], [0.463, 2.461, 10.422], [5.46, 8.674, 12.116], [8.486, 3.682, 10.023], [7.96, 3.932, 8.448], [3.571, 0.845, 5.304], [2.392, 4.998, 7.566], [0.067, 6.181, 15.184], [5.795, 6.918, 9.603], [10.48, 8.24, 11.956], [2.43, 1.911, 5.821], [5.49, 3.243, 12.964], [4.468, 3.347, 10.249], [2.765, 0.944, 9.821], [4.439, 0.126, 7.665], [3.204, 5.186, 13.278], [9.932, 1.533, 7.321], [0.334, 5.793, 13.639], [9.354, 2.398, 10.619], [4.364, 8.102, 11.122], [4.771, 2.489, 8.843], [1.946, 1.933, 10.889], [4.879, 4.866, 10.122], [3.667, 1.329, 8.467], [3.019, 6.586, 9.66], [2.744, 3.464, 5.393], [8.448, 7.494, 6.619], [7.575, 10.1, 14.283], [6.08, 2.049, 13.867], [3.612, 7.319, 6.35], [8.852, 2.066, 12.099], [7.721, 10.218, 5.881], [0.664, 5.128, 5.701], [2.115, 6.365, 8.398], [6.062, 6.389, 8.088], [1.63, 4.796, 13.448], [2.249, 4.91, 5.942], [8.604, 1.15, 8.174], [9.87, 1.815, 5.717], [4.005, 3.742, 13.581], [0.826, 7.15, 12.811], [0.1, 8.222, 10.336], [9.361, 3.34, 5.38], [0.924, 1.578, 5.252], [7.606, 2.42, 7.99], [9.434, 7.773, 7.897], [8.337, 8.736, 5.579], [9.932, 7.15, 9.294], [4.711, 6.505, 7.228], [9.521, 5.136, 12.96], [7.852, 10.403, 7.494], [8.902, 8.097, 12.314], [9.651, 4.77, 6.123], [9.295, 4.494, 7.696], [0.614, 6.15, 8.912], [6.132, 10.405, 5.536], [3.072, 6.178, 5.293], [2.919, 3.237, 10.793], [4.128, 8.732, 5.763], [7.008, 7.414, 7.313], [8.808, 6.131, 5.789], [6.715, 4.896, 8.078], [2.352, 7.602, 7.359], [0.339, 9.758, 12.401], [8.712, 0.802, 5.138], [1.752, 1.348, 12.407], [2.51, 1.845, 7.448], [8.917, 1.02, 9.759], [8.708, 6.408, 10.036], [3.52, 6.094, 14.613], [8.872, 1.715, 23.789], [3.596, 7.059, 19.732], [8.941, 10.416, 19.701], [4.861, 5.189, 20.168], [7.475, 6.72, 17.865], [8.842, 3.466, 21.835], [4.529, 3.686, 18.121], [10.03, 5.232, 20.199], [1.188, 8.701, 23.862], [9.975, 8.697, 20.213], [5.659, 5.044, 16.198], [7.79, 6.342, 15.003], [4.997, 5.203, 22.319], [8.876, 8.708, 23.798], [8.839, 10.455, 21.843], [5.269, 8.594, 16.063], [6.116, 3.457, 22.022], [3.626, 1.708, 23.801], [8.845, 6.966, 21.833], [4.847, 8.644, 20.276], [0.872, 6.96, 22.033], [6.081, 5.213, 18.346], [6.486, 4.524, 13.15], [2.306, 5.508, 19.817], [3.628, 8.699, 23.789], [7.586, 6.957, 23.415], [2.174, 5.342, 17.052], [10.252, 5.212, 22.32], [6.287, 7.324, 12.663], [10.162, 0.73, 14.329], [7.581, 3.461, 23.415], [3.593, 6.937, 21.841], [8.755, 6.972, 19.66], [3.571, 10.24, 19.642], [10.252, 8.706, 22.332], [3.587, 10.46, 21.844], [3.588, 3.448, 21.835], [3.626, 5.194, 23.795], [10.253, 1.709, 22.327], [1.186, 1.71, 23.857], [1.183, 5.209, 23.853], [7.584, 10.459, 23.423], [6.198, 8.521, 17.944], [10.156, 8.779, 15.751], [0.864, 3.459, 22.036], [2.337, 10.455, 23.432], [6.437, 8.704, 23.847], [0.866, 10.456, 22.049], [8.604, 3.423, 19.635], [9.055, 7.214, 16.293], [6.431, 5.208, 23.844], [4.522, 1.793, 16.212], [8.873, 5.216, 23.786], [0.805, 5.075, 18.516], [3.471, 3.634, 19.825], [7.585, 8.855, 19.436], [7.561, 1.547, 19.605], [2.336, 6.951, 23.426], [8.938, 10.396, 15.858], [1.711, 3.251, 19.1], [4.996, 1.708, 22.325], [2.583, 8.539, 19.011], [6.434, 1.714, 23.848], [10.074, 1.696, 20.132], [5.072, 10.234, 18.225], [5.004, 8.703, 22.322], [0.719, 1.801, 18.084], [6.112, 10.458, 22.038], [9.678, 0.416, 17.774], [2.336, 3.455, 23.424], [6.118, 6.953, 22.024], [4.473, 1.754, 20.088], [7.236, 1.125, 16.388], [5.335, 0.209, 14.974], [3.257, 3.774, 16.13], [7.54, 5.216, 19.864], [6.5, 9.789, 11.555], [7.662, 3.684, 15.228], [7.259, 3.571, 17.95], [5.685, 6.77, 14.868], [2.147, 10.144, 14.486], [4.824, 9.229, 13.51], [3.798, 5.899, 12.014], [4.903, 6.936, 18.182], [8.314, 10.461, 12.391], [7.838, 8.885, 16.716], [9.91, 3.57, 18.084], [7.844, 5.968, 11.903], [5.953, 1.774, 18.051], [1.622, 2.535, 16.446], [10.059, 6.7, 18.039], [2.01, 8.058, 15.748], [2.111, 0.63, 18.728], [5.365, 2.696, 11.45]]}, "structure_after_r2SCAN": {"cell_angstrom": [10.5, 10.5, 29.0], "elements": "Si Si Si O Si O Si O O O O Si Si Si Si O O Si O Si Si O O Si O Si O O Si O O Si O Si O Si Si O Si Si Si O O O O O O O O Si O O O O Si O O O O O O O O O O O O O O O O O O Hf Hf O O O O O O O O O Hf O O O O O O O O Hf O O O Hf O Hf O O Hf O Hf Hf Hf O O O Hf O O Hf Hf O O Hf O O Hf Hf O O O Hf Hf O O Hf Hf O Hf O O O O Hf Hf O O Hf O O O Ce Ce O O Sr O Ce O O O O Ce O O Ce Ce O O Sr O O", "tags": "1011110001110111010111011010011010000100011100000101010010010000010101112111121121112221222121112212112211222222221122221121211112112121121212211111111111111111111111", "positions_angstrom": [[1.276, 0.42, 13.412], [4.583, 10.281, 6.062], [4.392, 6.553, 10.382], [0.536, 2.544, 10.344], [5.555, 8.688, 12.079], [8.528, 3.717, 10.007], [7.96, 3.932, 8.448], [3.571, 0.845, 5.304], [2.392, 4.998, 7.566], [0.468, 6.186, 15.022], [5.853, 6.958, 9.61], [10.688, 8.344, 11.881], [2.43, 1.911, 5.821], [5.799, 3.307, 12.808], [4.481, 3.518, 10.084], [2.778, 0.963, 9.815], [4.439, 0.126, 7.665], [3.609, 5.215, 13.175], [9.932, 1.533, 7.321], [0.687, 5.827, 13.46], [9.443, 2.478, 10.581], [4.395, 8.093, 11.18], [4.771, 2.489, 8.843], [2.022, 2.03, 10.824], [4.591, 5.0, 9.579], [3.667, 1.329, 8.467], [2.927, 6.767, 9.712], [2.744, 3.464, 5.393], [8.448, 7.494, 6.619], [7.917, 10.144, 14.138], [6.358, 1.964, 13.503], [3.612, 7.319, 6.35], [8.996, 2.13, 12.082], [7.721, 10.218, 5.881], [0.664, 5.128, 5.701], [2.115, 6.365, 8.398], [6.062, 6.389, 8.088], [2.019, 4.904, 13.266], [2.249, 4.91, 5.942], [8.604, 1.15, 8.174], [9.87, 1.815, 5.717], [4.371, 3.772, 13.562], [1.09, 7.249, 12.681], [0.183, 8.302, 10.261], [9.361, 3.34, 5.38], [0.924, 1.578, 5.252], [7.606, 2.42, 7.99], [9.434, 7.773, 7.897], [8.337, 8.736, 5.579], [9.98, 7.187, 9.278], [4.711, 6.505, 7.228], [9.87, 5.13, 12.843], [7.852, 10.403, 7.494], [9.13, 8.145, 12.311], [9.651, 4.77, 6.123], [9.295, 4.494, 7.696], [0.612, 6.132, 8.915], [6.132, 10.405, 5.536], [3.072, 6.178, 5.293], [3.012, 3.305, 10.774], [4.128, 8.732, 5.763], [7.008, 7.414, 7.313], [8.808, 6.131, 5.789], [6.715, 4.896, 8.078], [2.352, 7.602, 7.359], [0.495, 9.876, 12.316], [8.712, 0.802, 5.138], [1.874, 1.512, 12.349], [2.51, 1.845, 7.448], [8.96, 1.065, 9.769], [8.768, 6.484, 10.074], [3.977, 6.203, 14.412], [9.599, 1.802, 23.574], [4.218, 7.136, 19.546], [9.616, 10.492, 19.501], [5.531, 5.268, 19.984], [8.039, 6.818, 17.666], [9.569, 3.553, 21.62], [5.229, 3.775, 17.969], [10.733, 5.316, 19.99], [1.914, 8.788, 23.647], [10.665, 8.78, 20.004], [6.287, 5.016, 16.06], [8.241, 6.466, 14.737], [5.724, 5.29, 22.104], [9.603, 8.794, 23.583], [9.566, 10.541, 21.628], [5.715, 8.702, 15.973], [6.843, 3.544, 21.807], [4.353, 1.795, 23.586], [9.572, 7.052, 21.618], [5.594, 8.704, 19.994], [1.599, 7.046, 21.818], [6.749, 5.283, 18.2], [6.862, 4.514, 13.102], [2.959, 5.559, 19.586], [4.355, 8.785, 23.574], [8.313, 7.043, 23.2], [2.722, 5.463, 16.761], [10.979, 5.298, 22.105], [6.416, 7.409, 12.727], [10.456, 0.957, 14.265], [8.308, 3.548, 23.2], [4.32, 7.024, 21.626], [9.422, 7.083, 19.457], [4.223, 10.358, 19.46], [10.979, 8.793, 22.117], [4.314, 10.547, 21.629], [4.314, 3.534, 21.62], [4.353, 5.281, 23.58], [10.98, 1.796, 22.112], [1.912, 1.796, 23.642], [1.91, 5.296, 23.638], [8.311, 10.545, 23.208], [6.725, 8.609, 17.87], [10.543, 8.837, 15.444], [1.591, 3.546, 21.821], [3.064, 10.542, 23.217], [7.164, 8.791, 23.632], [1.592, 10.543, 21.834], [9.295, 3.512, 19.454], [9.511, 7.287, 16.074], [7.158, 5.294, 23.629], [5.044, 1.896, 16.105], [9.6, 5.302, 23.571], [1.43, 5.185, 18.269], [4.128, 3.727, 19.613], [8.273, 8.936, 19.235], [8.255, 1.632, 19.433], [3.063, 7.038, 23.211], [9.369, 10.484, 15.696], [2.547, 3.371, 18.509], [5.722, 1.795, 22.11], [3.173, 8.665, 19.06], [7.16, 1.801, 23.633], [10.802, 1.784, 19.907], [5.706, 10.383, 18.031], [5.731, 8.789, 22.107], [1.338, 1.846, 17.827], [6.838, 10.545, 21.823], [10.272, 0.465, 17.557], [3.063, 3.542, 23.209], [6.845, 7.04, 21.809], [5.154, 1.854, 19.896], [7.816, 1.355, 16.128], [5.78, 0.25, 14.873], [3.75, 3.716, 16.072], [8.229, 5.332, 19.699], [6.653, 9.689, 11.391], [8.384, 3.59, 14.781], [7.949, 3.669, 17.832], [6.103, 6.782, 14.955], [2.369, 10.218, 14.3], [4.994, 9.462, 13.394], [4.259, 5.724, 11.842], [5.472, 6.962, 17.951], [8.417, 10.497, 12.168], [8.267, 8.994, 16.555], [10.595, 3.636, 17.904], [8.074, 6.129, 12.002], [6.622, 1.906, 17.878], [2.078, 2.466, 16.088], [10.632, 6.781, 17.797], [2.394, 8.085, 15.26], [2.784, 0.747, 18.521], [5.583, 3.113, 11.231]]}, "run_times": ["melt and quench of 2 cells with the learned potential PET-MAD, 64 runs (166 atoms): 2,033 to 5,588 s each on 4 vCPUs (AMD EPYC, Intel Xeon).", "r²SCAN relaxation, 128 runs (166 atoms): 487 to 14,001 s each on 16 vCPUs (AMD EPYC, Intel Xeon).", "HSE06 single point, 4 runs (166 atoms): 531 to 1,068 s each on 16 vCPUs (AMD EPYC, Intel Xeon)."]}